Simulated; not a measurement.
{"formula": "ScSe2", "space_group": "C2/m", "property": "shifts of the vibrations at Γ with pressure", "method": {"name": "harmonic modes at Γ, from force constants by perturbation theory in r²SCAN, in cells with 2% less and more volume, with the shape and atoms relaxed", "program": "The DFT code, with our own scripts for the modes and their slopes", "known_error": "In our tests on 14 insulators without moments, half of 62 measured slopes, all under 10 cm⁻¹ per GPa, were met within 0.4, and nine in ten within 1.1."}, "notes": ["A Grüneisen parameter is −d ln ν/d ln V, and a slope is that times the frequency over the bulk modulus, both at zero pressure and 0 K.", "In our tests, two codes' Grüneisen parameters differed by up to 0.15 for lines above 170 cm⁻¹, and mostly by up to 0.4 for those from 90 to 150, and none under 90 was compared. For a line near 90 cm⁻¹ that pressure softens fast, they were −5.9 and −4.4.", "Polar modes are taken at their transverse frequencies.", "The cell's angles change too, so the axes' changes needn't add up to the volume's."], "caution": "The crystal's structure or ground state is in some doubt; see the notes after the results.", "values": {"highest_mode_slope_cm-1_per_GPa": 2.1, "highest_mode_gruneisen_parameter": 0.32, "least_gruneisen_parameter_of_modes_from_50_cm-1": -0.3, "modes": [{"frequency_cm-1": 63, "symmetry": "Bg", "allowed_in": "Raman", "gruneisen_parameter": -0.2, "slope_cm-1_per_GPa": -0.4, "kinetic_energy_and_motion": "Se 80%, Sc 20%; turns Se₂ groups"}, {"frequency_cm-1": 70, "symmetry": "Bu", "allowed_in": "infrared", "gruneisen_parameter": -0.3, "slope_cm-1_per_GPa": -0.5, "kinetic_energy_and_motion": "Se 83%, Sc 17%; shifts Se₂ groups"}, {"frequency_cm-1": 79, "symmetry": "Ag", "allowed_in": "Raman", "gruneisen_parameter": -0.2, "slope_cm-1_per_GPa": -0.4, "kinetic_energy_and_motion": "Se 84%, Sc 16%"}, {"frequency_cm-1": 112, "symmetry": "Au", "allowed_in": "infrared", "gruneisen_parameter": 1.1, "slope_cm-1_per_GPa": 3.0, "kinetic_energy_and_motion": "Se 100%"}, {"frequency_cm-1": 118, "symmetry": "Ag", "allowed_in": "Raman", "gruneisen_parameter": 0.9, "slope_cm-1_per_GPa": 2.5, "kinetic_energy_and_motion": "Sc 52%, Se 48%"}, {"frequency_cm-1": 129, "symmetry": "Bg", "allowed_in": "Raman", "gruneisen_parameter": 0.7, "slope_cm-1_per_GPa": 2.2, "kinetic_energy_and_motion": "Se 99%"}, {"frequency_cm-1": 155, "symmetry": "Ag", "allowed_in": "Raman", "gruneisen_parameter": 1.2, "slope_cm-1_per_GPa": 4.7, "kinetic_energy_and_motion": "Se 93%"}, {"frequency_cm-1": 156, "symmetry": "Bu", "allowed_in": "infrared", "gruneisen_parameter": 1.1, "slope_cm-1_per_GPa": 4.1, "kinetic_energy_and_motion": "Se 100%"}, {"frequency_cm-1": 185, "symmetry": "Au", "allowed_in": "infrared", "gruneisen_parameter": 1.0, "slope_cm-1_per_GPa": 4.5, "kinetic_energy_and_motion": "Sc 78%, Se 22%; stretches Sc–Se"}, {"frequency_cm-1": 186, "symmetry": "Bg", "allowed_in": "Raman", "gruneisen_parameter": 1.04, "slope_cm-1_per_GPa": 4.7, "kinetic_energy_and_motion": "Sc 79%, Se 21%; stretches Sc–Se"}, {"frequency_cm-1": 200, "symmetry": "Bu", "allowed_in": "infrared", "gruneisen_parameter": 1.76, "slope_cm-1_per_GPa": 8.6, "kinetic_energy_and_motion": "Sc 61%, Se 39%; stretches Sc–Se"}, {"frequency_cm-1": 219, "symmetry": "Ag", "allowed_in": "Raman", "gruneisen_parameter": 1.71, "slope_cm-1_per_GPa": 9.1, "kinetic_energy_and_motion": "Se 60%, Sc 40%; stretches Sc–Se"}, {"frequency_cm-1": 231, "symmetry": "Bu", "allowed_in": "infrared", "gruneisen_parameter": 0.99, "slope_cm-1_per_GPa": 5.5, "kinetic_energy_and_motion": "Sc 78%, Se 22%; stretches Sc–Se"}, {"frequency_cm-1": 253, "symmetry": "Ag", "allowed_in": "Raman", "gruneisen_parameter": 0.62, "slope_cm-1_per_GPa": 3.8, "kinetic_energy_and_motion": "Sc 70%, Se 30%; stretches Sc–Se"}, {"frequency_cm-1": 275, "symmetry": "Ag", "allowed_in": "Raman", "gruneisen_parameter": 0.32, "slope_cm-1_per_GPa": 2.1, "kinetic_energy_and_motion": "Se 84%, Sc 16%; stretches Se–Se"}], "bulk_modulus_GPa": 41, "percent_change_of_axes_for_1_percent_of_volume": {"a": 0.57, "b": 0.28, "c": 0.2}}, "structure": {"cell": {"a": 14.258, "b": 3.891, "c": 5.368, "beta": 99.61}, "sites": [["Sc", "4i", 0.1761, 0, 0.2168], ["Se", "4i", 0.1872, 0, 0.7228], ["Se", "4i", 0.459, 0, 0.7884]], "relaxed_in": "r²SCAN", "starting_structure": "a calculated one from the Alexandria database"}, "ground_state": {"method": "r²SCAN", "program": "dft", "energy_above_hull_meV_per_atom": 58, "magnetic_order": "none"}, "notes_on_the_results": {"notes": ["A separate calculation of its harmonic spectrum, by frozen waves, found no imaginary mode at its own wavevectors.", "The remaining notes are on the crystal's structure and ground state.", "In r²SCAN, a gap as narrow as this crystal's is often half the real one, or less."]}, "run_times": {"this_property": ["r²SCAN relaxation in a fixed cell, 7 runs (6 atoms, 288 k-points): from 7 s (1 step) to 17 s (5 steps) on 16 vCPUs (AMD EPYC), summing to 87 s.", "r²SCAN DFPT Γ-point phonons with their ground state, 3 runs (6 atoms, 162 k-points): 15 to 17 s each on 16 vCPUs (AMD EPYC), summing to 48 s.", "Together these used 36 vCPU-minutes."]}}